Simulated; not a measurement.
{"formula": "KInSe", "space_group": "Cmcm", "property": "refractive index and optical absorption", "method": {"name": "r²SCAN+rVV10 by independent particles, moved to HSE06's gap, without excitons, local fields, phonons or spin–orbit coupling", "program": "dft", "known_error": "In our tests on 54 crystals with direct gaps over 1.2 eV, it missed the refractive index measured below the gap by 3% on average, while Abbe numbers were about a quarter too high, and absorption near the edge was often only half the measured."}, "notes": ["Coordinates of k are in the reciprocal axes of the conventional cell."], "caution": "The crystal's structure or ground state is in some doubt; see the notes after the results.", "values": {"refractive_index_at_long_wavelengths": 3.22, "electronic_permittivity": 11.5, "refractive_index_at_589_nm": 2.13, "refractive_index_at_589_nm_by_polarisation": {"along a": 2.69, "along b": 2.7, "along c": 1.01}, "birefringence_at_long_wavelengths": 2.253, "birefringence_at_589_nm": 1.69, "abbe_number": null, "onset_of_direct_absorption_at_1_per_μm_eV": 0.66, "onset_above_band_gap_eV": 0.08, "onset_of_direct_absorption_at_10_per_μm_eV": 0.78, "direct_absorption_at_589_nm_per_μm": 20, "efficiency_of_an_ideal_solar_cell_0.5_μm_thick_by_direct_absorption_percent": 17.6}, "structure": {"cell": {"a": 4.001, "b": 17.696, "c": 5.226}, "sites": [["K", "4c", 0, 0.1736, 0.25], ["In", "4c", 0, 0.9662, 0.25], ["Se", "4c", 0, 0.3605, 0.25]], "relaxed_in": "r²SCAN+rVV10", "starting_structure": "a guess, made by putting other elements into another crystal's structure, and relaxing or resizing it with learned potentials"}, "ground_state": {"method": "r²SCAN+rVV10", "program": "dft", "energy_above_hull_meV_per_atom": 0, "magnetic_order": "none"}, "notes_on_the_results": {"notes": ["Every transition is moved up by 0.31 eV, which makes the least direct gap 0.64 eV, as in HSE06. The band gap in HSE06 is 0.58 eV, and without phonons nothing is absorbed between the two.", "The transition across r²SCAN+rVV10's least direct gap, at the zone-boundary point k = (0, 1, 0), is allowed: its Kane energy 2|p|²/m is 4.06 eV, as a mean over polarisations (0.00 along a, 0.00 along b and 12 along c).", "Some polarisation reaches 1 per μm at 0.64 eV, and at 2.61 eV all of them do, a spread of 1.97 eV. By axis, it is first reached at 2.61 eV along a, 2.46 eV along b and 0.64 eV along c.", "Up to 8 eV, the mean ε₂, smoothed by 0.1 eV, has peaks of 12 at 0.8 eV, 7.8 at 1.6 eV and 12 at 4.7 eV.", "Light of 589 nm lies above the direct gap, so the index there is the real part of a complex one, which we haven't tested and which can change fast with the wavelength. The mean index doesn't rise from 656 nm to 486, where it is 2.26 and 2.14, so it has no Abbe number.", "The mean indices, the absorption, its onsets and the efficiency are from n and k averaged over the three principal polarisations, whose permittivities are the eigenvalues of the complex tensor. The electronic permittivity is the mean of those eigenvalues in the static limit, and so needn't be the mean index squared. At 589 nm the three polarisations have indices of 1.01, 2.69 and 2.70, and coefficients 4πk/λ of 57, 0.77 and 0.61 per μm. Where the polarisations differ much, a real film or powder can be far from their mean, depending on its grains' size and orientation. For the first polarisation, ε₁ is negative, and a flat face would reflect 64% of the light, so the coefficient says how fast light dies away inside the crystal, and not how much of a beam is absorbed. Strong transitions at lower photon energies push at least one polarisation's ε₁ near or below zero there. Local fields and those transitions' lifetimes would move and weaken that resonance, so the values at this wavelength are only rough.", "Sunlight (AM1.5G) offers 63.3 mA/cm² above the band gap of 0.58 eV, of which a film 500 nm thick on a mirror, with no reflection at its front, absorbs 61.0 by direct transitions. With only the radiative loss of a perfect absorber with that gap, a film's efficiency would be 17.6%.", "The onsets share the error of HSE06's gap. In our tests on 27 semiconductors to which it gave under 1 eV, HSE06 missed the measured gap by 0.2 eV on average.", "The remaining notes are on the crystal's structure and ground state.", "In r²SCAN+rVV10, a gap as narrow as this crystal's is often half the real one, or less."]}, "run_times": {"this_property": ["HSE06 single point (6 atoms, 100 k-points): 19 s on 16 vCPUs (Intel Xeon).", "HSE06 single point with band energies (6 atoms, 100 k-points, bands at 5 k-points): 22 s on 16 vCPUs (Intel Xeon).", "r²SCAN+rVV10 single point with independent-particle optics (6 atoms, 216 k-points, 108-point k-mesh for the optics, 71 bands, k·p interpolation between the k-points): 25 s on 4 vCPUs (AMD EPYC).", "r²SCAN+rVV10 single point with independent-particle optics (6 atoms, 216 k-points, 1 k-point for the optics, 9 empty bands): 13 s on 4 vCPUs (AMD EPYC).", "Together these used 13 vCPU-minutes."]}}